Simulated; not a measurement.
{"formula": "Ca2InAlF8", "space_group": "P2/m", "property": "electric field gradients and quadrupole couplings", "method": {"name": "r²SCAN", "program": "dft", "known_error": "In our tests on 74 crystals, 83 quadrupole couplings of various elements lay typically 10% from the measured ones, and within 25% four times in five, though small ones can be far off."}, "notes": ["The gradients are for atoms at rest. Vzz is the tensor's principal value of largest size. A coupling is the size of eQVzz/h, for the isotope's tabulated quadrupole moment Q (Stone, IAEA, INDC(NDS)-0833, 2021). A site's number counts its element's sites in the structure's order.", "Spin–orbit coupling is left out, which can move the gradients at and beside In. In our tests it moved some heavy elements' by next to nothing, and Bi's in Bi₂Se₃ by over half.", "The remaining notes are on the crystal's structure and ground state.", "The gap of a halide in r²SCAN is typically 25 to 35% too narrow, by our tests."], "values": {"sites": {"Ca": {"Vzz_1e21_V_per_m2": 3.32, "asymmetry": 0.22, "isotope": "43Ca", "quadrupole_coupling_size_MHz": 3.28, "highest_NQR_line_MHz": 0.699}, "In": {"Vzz_1e21_V_per_m2": -9.15, "asymmetry": 0.59, "isotope": "115In", "quadrupole_coupling_size_MHz": 171, "highest_NQR_line_MHz": 27.6}, "Al": {"Vzz_1e21_V_per_m2": 1.2, "asymmetry": 0.2, "Vzz_axis": "towards a neighbouring F", "isotope": "27Al", "quadrupole_coupling_size_MHz": 4.24, "highest_NQR_line_MHz": 1.26}, "F1": {"Vzz_1e21_V_per_m2": -2.67, "asymmetry": 0.72}, "F2": {"Vzz_1e21_V_per_m2": 7.36, "asymmetry": 0.64}, "F3": {"Vzz_1e21_V_per_m2": 7.01, "asymmetry": 0.17}}}, "structure": {"cell": {"a": 4.91, "b": 7.286, "c": 4.988, "beta": 90.58}, "sites": [["Ca", "2i", 0, 0.2583, 0], ["In", "1g", 0.5, 0, 0.5], ["Al", "1h", 0.5, 0.5, 0.5], ["F", "2m", 0.2268, 0, 0.8987], ["F", "2n", 0.244, 0.5, 0.7773], ["F", "4o", 0.3043, 0.326, 0.3283]], "relaxed_in": "r²SCAN", "starting_structure": "a calculated one from the Alexandria database"}, "ground_state": {"method": "r²SCAN", "program": "dft", "energy_above_hull_meV_per_atom": 118, "magnetic_order": "none"}, "notes_on_the_results": {"notes": ["By Löwdin's projections, Al's p orbital along the axis of Vzz holds 0.36 electrons, and the two across it 0.37 each on average. These counts move charge from anions to cations, so they compare only between sites with like neighbours, and to about 0.03 electron. In our tests an imbalance of under 0.2 electron followed the gradient poorly."]}, "run_times": {"this_property": ["r²SCAN single point with electric field gradients (12 atoms, 216 k-points): 14 s on 4 vCPUs (AMD EPYC).", "r²SCAN single point (12 atoms, 216 k-points): 20 s on 4 vCPUs (AMD EPYC).", "Together these used 2.3 vCPU-minutes."]}}